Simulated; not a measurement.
{"formula": "TlCeH2Br8", "space_group": "P-1", "property": "relaxed structure and formation energy", "method": {"name": "r²SCAN+rVV10", "program": "dft", "known_error": "On molecular and organic crystals with hydrogen in our tests, none with a Hubbard U, it put 14 formation energies 0.1 eV per atom below their measured enthalpies, and made volumes 5% too small, on average. Its competing phases and elements may have used any of our builds. Put on one zero, their energies agreed within 0.13 meV per atom in nine of ten, but about one magnetic run in fifty ended in another state."}, "notes": ["DFT took every step of the relaxation. No distortion of lower symmetry was looked for, except any that an order of spins or orbitals brings, so the crystal may be unstable against one.", "The values with spin–orbit coupling rest on a further run, with no atom moved. All the others leave it out.", "The hull is built from a list of measured and predicted phases of these elements, in the same method. Most of those were relaxed by a learned potential and then loosely by DFT, which in a few left the potential's cell as it was.", "Without spin–orbit coupling, which lowers free atoms of Tl, Pb, Bi and Po, the cohesive energy is too high.", "The states at the Fermi level are averaged over about 0.1 eV.", "A label such as Br1 counts that element's sites, in the structure's order.", "Through its 6 Br, Tl shares edges with 2 Ce. Through its 6 Br, Ce shares edges with 2 Tl.", "Our list of phases has no other structure of this formula, so none was compared.", "r²SCAN leaves the 4f electron of trivalent Ce at the Fermi level, which can make an insulator a metal. A partly filled 4f shell has several states in r²SCAN, and a calculation can end in one that is up to 0.1 eV per atom above the lowest."], "caution": "Some of these results are doubtful; see the notes after them.", "structure": {"cell": {"a": 6.526, "b": 6.91, "c": 8.191, "alpha": 91.01, "beta": 90.79, "gamma": 87.59}, "sites": [["Tl", "1a", 0, 0, 0], ["Ce", "1b", 0, 0, 0.5], ["H", "2i", 0.2571, 0.3371, 0.8007], ["Br", "2i", 0.2476, 0.8183, 0.7396], ["Br", "2i", 0.2576, 0.8342, 0.2596], ["Br", "2i", 0.2439, 0.3156, 0.5285], ["Br", "2i", 0.2688, 0.3493, 0.9806]], "relaxed_in": "r²SCAN+rVV10", "before_relaxation": {"source": "a calculated one from the Alexandria database", "space_group": "P-1", "cell": {"a": 7.024, "b": 7.464, "c": 8.449, "alpha": 91.22, "beta": 90.18, "gamma": 91.04}, "sites": [["Tl", "1a", 0, 0, 0], ["Ce", "1b", 0, 0, 0.5], ["H", "2i", 0.2566, 0.3204, 0.7932], ["Br", "2i", 0.2093, 0.8234, 0.7342], ["Br", "2i", 0.2392, 0.8613, 0.2605], ["Br", "2i", 0.2406, 0.2975, 0.5424], ["Br", "2i", 0.2683, 0.3355, 0.9707]]}}, "values": {"formation_energy_eV_per_atom": -0.935, "energy_above_hull_meV_per_atom": 74, "cohesive_energy_eV_per_atom": 2.87, "band_gap_eV": 0.0, "states_at_fermi_level_per_eV_per_atom": 0.38, "unenhanced_sommerfeld_coefficient_mJ_per_K2_per_mol_of_atoms": 0.9, "density_g_per_cm3": 4.44, "volume_Å3_per_atom": 30.74, "magnetic_order": "none", "formation_energy_with_spin_orbit_eV_per_atom": -0.926, "band_gap_with_spin_orbit_eV": 0.0, "states_at_fermi_level_with_spin_orbit_per_eV_per_atom": 0.41, "dimensions_of_bonding": 1, "is_polar": false, "nearest_neighbours_Å": {"H–Br": 1.48, "Ce–Br": 2.76, "Tl–Br": 2.91}, "neighbours": {"Tl": "6 Br (2 at 2.91, 2 at 2.93 and 2 at 3.05 Å) [TlBr₆ octahedron, angles 86 to 94°]", "Ce": "6 Br (2 at 2.76, 2 at 2.80 and 2 at 2.81 Å) [CeBr₆ octahedron]", "H": "1 Br at 1.48 Å, facing 1 Br at 2.23 Å (Br–H···Br 179°)", "Br1 and Br2": "1 Ce at 2.80 to 2.81 Å and 1 Tl at 2.91 to 2.93 Å", "Br3": "1 H at 2.23 Å (bonded to another atom) and 1 Ce at 2.76 Å", "Br4": "1 H at 1.48 Å and 1 Tl at 3.05 Å"}, "lowest_mixture_of_other_formulas": [{"formula": "CeBr3", "space_group": "P6_3/m", "share_of_atoms": 0.333, "formation_energy_eV_per_atom": -2.185, "structure_is_from": "the Materials Project"}, {"formula": "HBr", "space_group": "Cmc2_1", "share_of_atoms": 0.333, "formation_energy_eV_per_atom": -0.264, "structure_is_from": "the Materials Project"}, {"formula": "TlBr3", "space_group": "C2/m", "share_of_atoms": 0.333, "formation_energy_eV_per_atom": -0.577, "structure_is_by_analogy": true}], "energy_above_that_mixture_meV_per_atom": 74, "lower_form_from_a_second_start": {"space_group": "P-1", "cell": {"a": 6.494, "b": 6.927, "c": 8.102, "alpha": 90.43, "beta": 90.28, "gamma": 90.49}, "sites": [["Tl", "1a", 0, 0, 0], ["Ce", "1b", 0, 0, 0.5], ["H", "2i", 0.2592, 0.3305, 0.7828], ["Br", "2i", 0.2328, 0.8146, 0.7621], ["Br", "2i", 0.2588, 0.8499, 0.2363], ["Br", "2i", 0.267, 0.3292, 0.5497], ["Br", "2i", 0.2573, 0.3348, 0.9782]]}}, "notes_on_the_results": {"notes": ["The strongest bonds, judged by their lengths, form chains, and the shortest contact between those is H–Br at 3.37 Å. Between atoms other than H it is Br–Br at 3.74 Å.", "Started from a learned potential's guess instead, DFT relaxes the crystal into another form, with space group P-1 and 30.36 Å³ per atom, which is 7 meV per atom lower, and which the energy above the hull doesn't count. That form is ferromagnetic, with moments of up to 0.92 μB within atomic spheres.", "Neighbours in that form: Tl has 6 Br (2 at 2.76, 2 at 2.77 and 2 at 2.85 Å) [TlBr₆ octahedron]. Ce has 6 Br (2 at 2.88, 2 at 2.91 and 2 at 2.92 Å) [CeBr₆ octahedron, angles 86 to 94°]. H has 2 Br at 1.58 and 1.89 Å (179° apart). Br1 and Br2 have 1 Tl at 2.76 to 2.77 Å and 1 Ce at 2.91 to 2.92 Å. Br3 has 1 H at 1.89 Å and 1 Ce at 2.88 Å. Br4 has 1 H at 1.58 Å and 1 Tl at 2.85 Å.", "In that form the strongest bonds, judged by their lengths, form chains, and the shortest contact between those is H–Br at 3.36 Å. Between atoms other than H it is Br–Br at 3.75 Å.", "The other values and the later notes are of the crystal, and not of that form.", "The formation energy is relative to hcp Tl, fcc Ce, H₂ molecules and solid Br₂.", "No lower state came from starting with parallel or opposed spins.", "Its Fermi level lies about 0.3 eV above a gap of about 0.8 eV, with 1 electron between them for every 12 atoms.", "In our runs, under 1% of the halogen-rich crystals that began from a measured structure were metals without moments. So the real crystal may distort, split its valences or take moments, and have a gap, though HSE06 seldom opened one in such a metal's own structure."]}, "run_times": {"relaxation_and_ground_state": ["The learned potential PET-MAD, first guess at the structure, which DFT may not use (12 atoms): 9 s on 4 vCPUs (AMD EPYC).", "r²SCAN+rVV10 single point, 24 runs: from 6 s (12 atoms, 72 k-points, light settings) to 47 s (24 atoms, 36 k-points, spin-polarised, light settings) on 16 vCPUs, summing to 7.2 min.", "r²SCAN+rVV10 relaxation, 7 runs: from 13 s (12 atoms, 36 k-points, 6 steps) to 87 s (12 atoms, 96 k-points, spin-polarised, 14 steps) on 16 vCPUs (Intel Xeon), summing to 4.4 min.", "r²SCAN+rVV10 single point with band energies (12 atoms, 120 k-points, bands at 314 k-points): 32 s on 16 vCPUs (Intel Xeon).", "r²SCAN+rVV10 single point with density of states (12 atoms, 60 k-points, 480-point k-mesh for the density of states): 22 s on 16 vCPUs (Intel Xeon).", "r²SCAN+rVV10+SOC single point with density of states (12 atoms, 60 k-points, 480-point k-mesh for the density of states): 36 s on 16 vCPUs (AMD EPYC).", "Together these used 3.5 vCPU-hours."]}}